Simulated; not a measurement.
{"fragment": "MeCp", "formula": "C6H7", "abbreviations": {"MeCp": "methylcyclopentadienyl, C6H7"}, "face": "Ir(211)", "about": "Part of a network of reactions for the thermal atomic layer deposition of Ir on itself. The slab was cut from the crystal at rev-vdW-DF2's lattice (a = 3.859 Å), and is 8.5 Å thick, with its lowest 50% of atoms held. It has (111) terraces three atoms wide, between (100) steps. In rev-vdW-DF2's tests of this slab with Cl, CO and an adatom, a finer k-mesh than the energies' moved an energy of adsorption by up to 0.008 eV (0.4%), a wider cell (where the site was the same) by 0.009 eV (0.5%), and more held layers by 0.02 eV (1.2%), where the percentages are of those energies' mean size.", "method": "Plane-wave PAW DFT. rev-vdW-DF2 made the structures and vibrations, from starts that learned potentials proposed, and r²SCAN+rVV10, optB88-vdW and RPBE are single points on those structures. optB88-vdW is close kin to rev-vdW-DF2, so their agreement shows little, and RPBE has no dispersion, so it binds large fragments too weakly. A star marks what is adsorbed. Each fragment is alone in its cell on a clean face, where a film that grows is crowded and rough. Energies are electronic, with no zero-point energy unless they say so. The slab is Ir72, with its lowest 36 atoms held, in a cell of 1.09 nm² by 25 Å, with a dipole correction. Its k-mesh is 2×2 shifted for structures and 3×3 shifted for energies, which are extrapolated from a Gaussian smearing of 0.2 eV. Each energy had a search for lower electronic states. rev-vdW-DF2's also tested for a magnet, and the other methods have spin only where it found one. Free molecules and solids were relaxed in rev-vdW-DF2 too, in cells and meshes of their own, and each method has one cutoff for them and the slab. Atoms count as bonded within 1.22 times the sum of their covalent radii plus 0.1 Å, and hollows of different stacking aren't told apart. Wavenumbers are with the slab held still, so by the reduced mass the stretch of a bond to one of its atoms is too low, by up to about half where that atom is much the lighter.", "search": "The learned potential PET-MAD relaxed 112 starts, which were made by docking it at random sites. It then tried 96 changes to the lowest. Another learned potential relaxed 144 more starts. DFT relaxed 5 of the proposed structures.", "known_errors": ["Against 9 binding energies of H, O and small molecules on Ru, Rh and Ir, derived from measurements, the mean absolute error was 0.33 eV (29% of the mean size) in rev-vdW-DF2, 0.49 (43%) in r²SCAN+rVV10, 0.33 (29%) in optB88-vdW and 0.29 (25%) in RPBE. In rev-vdW-DF2, all of them were too strong. RPBE's error is mostly that of NH₃ and two alkanes, which it binds too weakly or not at all. In rev-vdW-DF2, 7 differences between them of over 0.2 eV (0.61 on average) were 25% off, and 100% had the right sign. So rev-vdW-DF2 missed our pass mark (0.2 eV and 25%, with differences under 50% off and 85% right in sign). Trends between faces are barely tested. No measured case had a halogen, a precursor or a large ligand, or was on Mo or a compound.", "A random 75 early fragments were searched again, about three times as hard and from another seed. In rev-vdW-DF2 that found a state over 0.1 eV lower (3% of a mean formation energy) in 6 of them, by at most 0.8 eV. The larger ones among them had had about 50 to 65 starts on PET-MAD, where later ones have 112."], "first_starts_that_became_something_else_on_PET-MAD": {"cyclo[C(CH3)CCHCHCH]* + H*": 6, "cyclo[C(CH3)CHCCHCH]* + H*": 4, "CHCHC(CH3)CHC* + H*": 1}, "formation_energy_eV": {"reaction": "6 CH4(g) → (MeCp)* + 8.5 H2(g)", "rev-vdW-DF2": 3.53, "r²SCAN+rVV10": 3.98, "optB88-vdW": 3.64, "RPBE": 5.6, "range": "2.07 eV, 49% of their mean size (0.45 eV without RPBE)", "signs": "agree"}, "in_rev-vdW-DF2": {"bonded": "C to 1 Ir (×5)", "bonds_to_the_slab_Å": {"C5–Ir(s)": [2.23], "C6–Ir(s)": [2.2], "C8–Ir(s)": [2.16], "C10–Ir(s)": [2.2], "C12–Ir(s)": [2.15]}, "own_bonds_Å": {"C1–C5": 1.5, "C5–C6": 1.48, "C6–C8": 1.44, "C8–C10": 1.5, "C5–C12": 1.45, "C10–C12": 1.5}, "bader_charge_e": -0.1, "bader_charges_e": {"C1": 0.04, "C5": -0.06, "C6": -0.1, "C8": -0.1, "C10": -0.09, "C12": -0.1}, "work_function_eV": {"clean": 5.53, "with_it": 4.61}, "d_band_centre_of_the_bonded_atoms_when_clean_eV": -2.03, "largest_move_of_a_slab_atom_Å": 0.12, "wavenumbers_cm-1": "89 107 161 189 209 316 343 408 427 583 599 613 744 795 815 845 883 901 910 929 975 1006 1026 1141 1195 1234 1275 1312 1360 1387 1421 1435 2913 2982 3014 3016 3078 3083 3095", "poses_and_their_eV_above_it_on_the_structures_mesh": [["C to 1 Ir (×5)", 0.0], ["C to 1 Ir (×5)", 0.03], ["C to 1 Ir (×4)", 0.11], ["C to 1 Ir (×4)", 0.17], ["C to 1 Ir (×4); C to 2 Ir", 0.35]], "structure_Å": "C1 0.00 0.00 2.89; H2 -0.22 0.14 3.97; H3 0.75 -0.80 2.79; H4 0.44 0.93 2.51; C5 -1.26 -0.34 2.16; C6 -2.42 0.59 2.14; H7 -2.39 1.55 2.64; C8 -3.61 -0.18 1.88; H9 -4.61 0.09 2.24; C10 -3.24 -1.60 1.59; H11 -3.89 -2.40 1.98; C12 -1.77 -1.66 1.89; H13 -1.30 -2.57 2.25; Ir(s) -0.91 -0.95 0.05; Ir(s) -3.09 0.83 0.05; Ir(s) -3.38 -1.76 -0.60"}, "run_times": ["a search for a fragment's poses with the learned potential PET-MAD (85 atoms): 467 s on 16 vCPUs (AMD EPYC).", "relaxations with a learned potential, and not DFT (85 atoms): 20 s on one shared H100.", "rev-vdW-DF2 relaxation of a slab, 6 runs (72 to 85 atoms): 37 to 350 s each on 16 vCPUs (AMD EPYC, Intel Xeon).", "rev-vdW-DF2 single point on a slab, with a search for lower electronic states, 3 runs (72 to 85 atoms): 23 to 342 s each on 16 vCPUs (AMD EPYC).", "r²SCAN+rVV10 single point on a slab, with a search for lower electronic states, 2 runs (72 to 85 atoms): 120 to 206 s each on 16 vCPUs (AMD EPYC).", "optB88-vdW single point on a slab, with a search for lower electronic states, 2 runs (72 to 85 atoms): 48 to 122 s each on 16 vCPUs (AMD EPYC, Intel Xeon).", "RPBE single point on a slab, with a search for lower electronic states, 2 runs (72 to 85 atoms): 37 to 42 s each on 16 vCPUs (AMD EPYC).", "rev-vdW-DF2 force constants of an adsorbate by finite differences in the DFT code, 3 runs (85 atoms): 950 to 1,310 s each on 16 vCPUs (Intel Xeon)."]}